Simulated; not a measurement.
{"formula": "La2ScSbO7", "space_group": "Imma", "property": "Seebeck coefficient against doping and temperature", "of": {"carriers": "holes"}, "method": {"name": "Boltzmann equation at a constant relaxation time, on r²SCAN's bands with spin–orbit coupling", "program": "The DFT code and BoltzTraP2 26.3.1", "known_error": "In our only tests with gaps over 1 eV in r²SCAN, on three oxides and TiCoSb, whose gaps reach 2.2 eV, it fell short of all 14 measured coefficients, typically by a third."}, "notes": ["BoltzTraP2 interpolated the bands from 116 k-points that symmetry leaves distinct, and misses further points near the edges by about 2 meV.", "Each mass is that of one parabolic band with as many holes and the same conductivity or Seebeck coefficient.", "The values without an axis are for grains of all orientations side by side.", "While one sign of carrier conducts, the coefficient depends on how the relaxation time changes with energy, and not on its length. The second set of values has scattering in proportion to the density of states, which in doped crystals missed measurements by more, nearly always falling short, and sometimes had the wrong sign.", "The highest power factor is sought among the dopings of 10¹⁷ to 10²¹ per cm³ that give the coefficient the carriers' own sign, and leave the Fermi level within 0.5 eV of the gap.", "Doping only moves the Fermi level in the static crystal's bands, which is crude at 10²¹ per cm³. Phonon drag and polarons are left out, and whether the crystal can be so doped or so heated isn't calculated.", "The remaining notes are on the crystal's structure and ground state.", "The gap in r²SCAN is typically 20 to 30% too narrow, by our tests."], "structure": {"cell": {"a": 7.535, "b": 7.59, "c": 10.664}, "sites": [["La", "4a", 0, 0, 0], ["La", "4c", 0.25, 0.25, 0.25], ["Sc", "4d", 0.25, 0.25, 0.75], ["Sb", "4b", 0, 0, 0.5], ["O", "4e", 0, 0.25, 0.1277], ["O", "4e", 0, 0.25, 0.4323], ["O", "4e", 0, 0.25, 0.8407], ["O", "16j", 0.1926, 0.0371, 0.6239]], "relaxed_in": "r²SCAN", "starting_structure": "a guess, made by putting other elements into another crystal's structure, and relaxing or resizing it with learned potentials"}, "values": {"net_doping_per_cm3": [1e+18, 1e+19, 1e+20, 1e+21], "seebeck_coefficient_microvolt_per_K": {"300 K": [565, 368, 184, 61], "600 K": [671, 473, 280, 115], "900 K": [735, 537, 340, 158]}, "seebeck_coefficient_with_scattering_by_density_of_states_microvolt_per_K": {"300 K": [500, 304, 124, -16], "600 K": [595, 397, 203, 30], "900 K": [659, 460, 264, 80]}, "seebeck_coefficient_by_axis_microvolt_per_K": {"a": {"300 K": [569, 373, 188, 61], "600 K": [670, 472, 277, 103], "900 K": [723, 525, 328, 140]}, "b": {"300 K": [551, 354, 168, 51], "600 K": [662, 464, 272, 127], "900 K": [742, 544, 349, 178]}, "c": {"300 K": [556, 360, 175, 70], "600 K": [693, 496, 306, 174], "900 K": [788, 590, 395, 223]}}, "conductivity_over_relaxation_time_1e18_per_ohm_m_s": {"300 K": [0.021, 0.21, 2.0, 14], "600 K": [0.015, 0.15, 1.4, 10], "900 K": [0.0099, 0.099, 0.96, 7.6]}, "conductivity_over_relaxation_time_by_axis_1e18_per_ohm_m_s": {"a": {"300 K": [0.046, 0.46, 4.5, 32], "600 K": [0.033, 0.33, 3.2, 23], "900 K": [0.021, 0.21, 2.1, 16]}, "b": {"300 K": [0.01, 0.1, 0.92, 4.7], "600 K": [0.0064, 0.064, 0.6, 4.0], "900 K": [0.0042, 0.042, 0.41, 3.2]}, "c": {"300 K": [0.007, 0.07, 0.65, 3.8], "600 K": [0.005, 0.05, 0.48, 3.8], "900 K": [0.004, 0.04, 0.39, 3.6]}}, "fermi_level_below_the_valence_band_top_eV": {"300 K": [-0.1, -0.04, 0.03, 0.15], "600 K": [-0.28, -0.16, -0.04, 0.12], "900 K": [-0.49, -0.31, -0.13, 0.07]}, "conductivity_mass_in_electron_masses": {"300 K": [1.3, 1.3, 1.4, 2.1], "600 K": [1.9, 1.9, 2.0, 2.8], "900 K": [2.8, 2.9, 2.9, 3.7]}, "seebeck_mass_in_electron_masses": {"300 K": [1.7, 1.7, 1.8, 2.1], "600 K": [2.0, 2.0, 2.0, 2.1], "900 K": [2.2, 2.2, 2.2, 2.2]}, "highest_power_factor_over_relaxation_time_1e10_W_per_m_K2_s": {"300 K": 7.3, "600 K": 15, "900 K": 19}, "doping_at_that_power_factor_per_cm3": {"300 K": 2e+20, "600 K": 4e+20, "900 K": 7e+20}, "seebeck_coefficient_at_that_power_factor_microvolt_per_K": {"300 K": 133, "600 K": 167, "900 K": 181}, "gap_of_these_bands_eV": 3.49}, "ground_state": {"method": "r²SCAN", "program": "dft", "energy_above_hull_meV_per_atom": 0, "magnetic_order": "none"}, "notes_on_the_results": {"notes": ["The bands have a gap of 3.49 eV, against a gap of 3.48 eV without spin–orbit coupling. r²SCAN puts empty f bands too low and filled ones too high, so these results would be unreliable if the narrow f bands of La lay near a band edge, which this calculation doesn't tell.", "Within 0.3 eV of their top, the valence bands have maxima at the zone-boundary point k = (0, 0, 1) (one valley), at Γ (one valley, 0.20 eV lower) and at Γ (one valley, 0.26 eV lower). Here k is in the reciprocal axes of the conventional cell. Valleys with a barrier of under 15 meV between them count as one."]}, "run_times": {"this_property": ["r²SCAN+SOC single point with band energies, 3 runs (22 atoms, 3×3×3 k-mesh): from 22 s (bands at 27 k-points) to 61 s (bands at 98 k-points) on 16 vCPUs (AMD EPYC), summing to 1.8 min.", "BoltzTraP2, band interpolation and Boltzmann transport (22 atoms, 14 bands, 116 irreducible k-points): 6 s on 4 vCPUs (AMD EPYC).", "BoltzTraP2, band interpolation and search for valleys (22 atoms, 14 bands, 116 irreducible k-points): 2 s on 4 vCPUs (AMD EPYC).", "Together these used 29 vCPU-minutes."]}}